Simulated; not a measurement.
{"formula": "Cu4Ga3", "space_group": "R-3", "property": "Bader charges", "method": {"name": "r²SCAN, with Bader's analysis of the density", "program": "our DFT code", "known_error": "In our tests on over 100 crystals, our DFT code's and VASP's mean charges of an element differed by 0.01 e in the median, and by about 0.3 e at most, in perchlorates, where our DFT code's match a calculation with all the electrons."}, "notes": ["Sites are numbered by element in the order of the structure's list, and are given only where an element's atoms differ by 0.05 e or more.", "A Bader charge is not an oxidation state: in a salt it's usually smaller, and in an alloy it also counts how the atoms share the space.", "Our own script averages the atoms' charges, and gives any maximum of the density on a bond between two like atoms of a non-metal or metalloid to those atoms.", "Electrons between the atoms, as in an electride, count as an atom's unless the density has a maximum there."], "structure": {"cell": {"a": 11.054, "c": 5.168}, "sites": [["Cu", "3a", 0, 0, 0], ["Cu", "3b", 0, 0, 0.5], ["Cu", "18f", 0.0528, 0.2534, 0.2013], ["Ga", "18f", 0.0494, 0.2299, 0.7066]], "relaxed_in": "r²SCAN", "starting_structure": "a calculated one from the Alexandria database"}, "values": {"mean_charges_e": {"Cu": -0.13, "Ga": 0.18}, "charges_of_unlike_sites_e": {"Cu1": 0.02, "Cu2": -0.11, "Cu3": -0.16}, "mean_basin_volumes_Å3": {"Cu": 12.6, "Ga": 13.6}}, "ground_state": {"method": "r²SCAN", "program": "our DFT code", "energy_above_hull_meV_per_atom": 104, "magnetic_order": "none"}, "run_times": {"this_property": ["Our DFT code, r²SCAN single point with Bader charges (14 atoms, 640 k-points): 40 s on 16 vCPUs (Intel Xeon)."]}}